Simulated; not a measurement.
{"formula": "ZnMnCrS4", "space_group": "Imma", "property": "lattice thermal conductivity", "of": {"temperature_K": 300}, "method": {"name": "the phonons' Boltzmann equation with three-phonon, four-phonon and isotope scattering but none by electrons or spins, and wave-like tunnelling between branches, on forces from r²SCAN", "program": "The DFT code, phono3py 4.13 and FourPhonon 1.3, with our own scripts for the force constants", "known_error": "In our test on six metals, against the lattice's part in published calculations that have the electrons' scattering, three came within 15% and three were about 2 to 4 times too high, and four carbides and nitrides that we checked for their high values were 4 to 9 times too high."}, "notes": ["The crystal is taken as perfectly ordered, and any mixing of its elements on one kind of site, as in a solid solution, would usually lower the conductivity, and greatly if their masses differ widely.", "The conductivity is a mean over directions, for the perfect lattice as it is at 0 K, whether or not that survives to this temperature.", "The force constants were fitted to the forces in 98 randomly displaced supercells, without the long-range forces of Born charges, which need a gap.", "The forces are those of the ferromagnetic state that was calculated, at 0 K. Heat that the spins carry is left out, and so is their scattering of phonons. That scattering would lower the lattice's part, above all where the spins are disordered.", "In r²SCAN the crystal has no gap, or one of under 0.1 eV. Heat that electrons carry, which is most of a good metal's, is left out, and so is their scattering of phonons. In our test, InAs, InSb and black phosphorus, whose calculated gaps are under 0.1 eV, came within 13% of their measured conductivities. Cu, TiC and θ-TaN came within 15% of the lattice's part in published calculations that have that scattering, but W was 4 times as high. Al was about 2 to 3.5 times as high as published even without it. TiN, HfN, TaC and NbC, which were checked for their high values, were 4 to 9 times as high as published lattice parts.", "The strongest bonds set the cubic forces' share, which says little of a loosely held atom.", "The carriers' medians are weighted by the heat that each mode carries, and that of the free path needn't be the product of the other two. These medians follow whichever modes still carry the heat, so more scattering can raise them.", "Branches are counted from the lowest at each wavevector.", "The phonons' mesh has 490 wavevectors, and a listed mode's share of the heat is that of all its equivalent wavevectors together. The modes nearest Γ also stand for the longer waves that the mesh misses, so their shares, and those of the lowest frequencies, depend on the mesh.", "Tunnelling between branches is in the conductivity, and is left out of the shares of the heat and of the medians.", "An element's sites are numbered in the order in which the structure lists them.", "The heat capacity and the diffusivity too are the vibrations' alone.", "The supercells' electrons are smeared by 0.2 eV, which weakens any anomaly that comes from the Fermi surface.", "Wavevectors q are in the reciprocal axes of the conventional cell.", "The remaining notes are on the crystal's structure and ground state.", "Without a U, r²SCAN can turn an insulating sulfide or selenide with moments into a metal, as r²SCAN did GaV₄S₈ in our tests, though most such metals had no gap in HSE06 either.", "r²SCAN can give a metal moments that are too large, or that the real one lacks, and can choose the wrong order."], "caution": "Some of these results are doubtful; see the notes after them.", "structure": {"cell": {"a": 7.066, "b": 7.106, "c": 10.128}, "sites": [["Zn", "4e", 0, 0.25, 0.6284], ["Mn", "4c", 0.25, 0.25, 0.25], ["Cr", "4a", 0, 0, 0], ["S", "8h", 0, 0.016, 0.2375], ["S", "8i", 0.2312, 0.25, 0.0054]], "relaxed_in": "r²SCAN", "starting_structure": "a calculated one from the Alexandria database"}, "values": {"conductivity_W_per_m_K": 9.7, "conductivity_by_axis_W_per_m_K": {"a": 9.0, "b": 11, "c": 9.4}, "isotopically_pure_conductivity_W_per_m_K": 9.7, "conductivity_in_100_nm_grains_W_per_m_K": 4.7, "conductivity_by_axis_within_one_100_nm_grain_W_per_m_K": {"a": 4.3, "b": 5.4, "c": 4.6}, "frequency_below_which_heat_is_carried_in_100_nm_grains_cm-1": {"50%": 74, "90%": 177}, "percent_of_heat_by_the_lowest_three_branches_in_100_nm_grains": 70, "lattice_thermal_diffusivity_mm2_per_s": 4.7, "isochoric_heat_capacity_MJ_per_m3_K": 2.05, "heat_carriers": {"median_free_path_nm": 100, "median_speed_km_per_s": 3.3, "median_lifetime_ps": 30, "percent_of_heat_capacity_that_carries_half_the_heat": 0.5}, "frequency_below_which_heat_is_carried_cm-1": {"50%": 52, "90%": 137}, "percent_of_heat_by_frequency_cm-1": {"0 to 40": 27, "40 to 60": 32, "60 to 80": 17, "80 to 100": 9, "100 to 120": 2, "120 to 140": 3, "140 to 160": 3, "160 to 180": 2, "over 180": 5}, "percent_of_heat_by_branch": {"1": 21, "2": 39, "3": 25, "4": 2, "5": 1, "6": 0, "7 to 42": 13}, "modes_that_carry_the_most_heat": [{"branch": 2, "at": "q = (1/7, 1/7, 1/5)", "equivalent_wavevectors": 8, "frequency_cm-1": 41, "speed_km_per_s": 3.4, "lifetime_ps": 89, "percent_of_heat": 4.1}, {"branch": 3, "at": "q = (0, 1/7, 0)", "equivalent_wavevectors": 2, "frequency_cm-1": 41, "speed_km_per_s": 6.0, "lifetime_ps": 81, "percent_of_heat": 3.9}, {"branch": 2, "at": "q = (1/7, 1/7, 0)", "equivalent_wavevectors": 4, "frequency_cm-1": 33, "speed_km_per_s": 3.4, "lifetime_ps": 140, "percent_of_heat": 3.6}, {"branch": 1, "at": "q = (0, 0, 1/5)", "equivalent_wavevectors": 2, "frequency_cm-1": 23, "speed_km_per_s": 3.4, "lifetime_ps": 240, "percent_of_heat": 3.6}, {"branch": 2, "at": "q = (1/7, 0, 0)", "equivalent_wavevectors": 2, "frequency_cm-1": 23, "speed_km_per_s": 3.4, "lifetime_ps": 220, "percent_of_heat": 3.5}, {"branch": 2, "at": "q = (0, 0, 1/5)", "equivalent_wavevectors": 2, "frequency_cm-1": 23, "speed_km_per_s": 3.5, "lifetime_ps": 210, "percent_of_heat": 3.3}, {"branch": 3, "at": "q = (1/7, 0, 0)", "equivalent_wavevectors": 2, "frequency_cm-1": 41, "speed_km_per_s": 5.9, "lifetime_ps": 70, "percent_of_heat": 3.3}, {"branch": 2, "at": "q = (0, 1/7, 0)", "equivalent_wavevectors": 2, "frequency_cm-1": 24, "speed_km_per_s": 3.5, "lifetime_ps": 200, "percent_of_heat": 3.2}], "heat_capacity_weighted_anharmonic_linewidth_percent_of_frequency": 1.5, "cubic_forces_at_classical_thermal_displacements_percent_of_harmonic": 18, "four_phonon_percent_of_heat_carrying_phonons_scattering": 5, "tunnelling_percent_of_conductivity": 3}, "ground_state": {"method": "r²SCAN", "program": "dft", "energy_above_hull_meV_per_atom": 26, "magnetic_order": "ferromagnetic"}, "notes_on_the_results": {"notes": ["Its phonons live so long that scattering by electrons, which is left out, may well dominate. So the conductivity may be several times too high, and fall too fast with temperature.", "The conductivity would be 6% higher without four-phonon scattering, and 1% lower in the relaxation-time approximation.", "Our own correction for the longest sound waves, which phono3py's mesh samples poorly, gives 17% of the conductivity.", "The grains' walls are taken to scatter every phonon. The conductivity in grains includes 0.30 W/(m K) of tunnelling, which was calculated again with the walls' scattering added to the modes' widths. The values by axis within one grain include tunnelling.", "Tunnelling isn't calculated again for the mean values without four-phonon scattering and with one isotope of each element, but is held at 0.30 W/(m K).", "By the fitted force constants, the lowest optical mode at Γ is 110 cm⁻¹, moving the atoms mostly along a, with 64% of its kinetic energy on Zn and 36% on S (19% on S2 and 17% on S1); and the lowest mode of the waves that double the cell, at q = (1/2, 0, 1/2), is 60 cm⁻¹, with 45% of its kinetic energy on S (24% on S1 and 21% on S2), 25% on Cr, 17% on Zn and 13% on Mn. A mode can be low because its atoms are heavy, so these shares needn't show which atom is held most loosely.", "A separate calculation of its harmonic spectrum, by frozen waves, found no imaginary mode at its own wavevectors."]}, "run_times": {"this_property": ["Drawing of randomly displaced supercells: 1 s on 4 vCPUs (AMD EPYC).", "r²SCAN single point, 104 runs (spin-polarised): from 22 s (42 atoms, 24 k-points) to 2.1 min (70 atoms, 36 k-points) on 16 vCPUs (AMD EPYC), summing to 1.8 h.", "phono3py and FourPhonon, phonon Boltzmann transport with three-phonon scattering and randomly sampled four-phonon processes, after a fit of force constants to given forces (14 atoms, 490 three-phonon q-points): 3.7 min on 16 vCPUs (AMD EPYC).", "Together these used 30 vCPU-hours."]}}